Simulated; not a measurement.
{"formula": "CsBa2Ni2H11", "space_group": "I4/mmm", "property": "spin–orbit splittings at the band edges", "method": {"name": "r²SCAN with spin–orbit coupling", "program": "dft", "known_error": "In our tests on 11 semiconductors with no atom heavier than tellurium, r²SCAN's split-off energies were typically 5% under the measured ones (in Carrier and Wei, arXiv:cond-mat/0403409), while its gaps are usually too narrow, and its spin splittings have had only one test against measurement (Sakano et al., arXiv:1205.3005)."}, "notes": ["The bands, and so the gap, were made self-consistent with spin–orbit coupling, with no atom moved.", "The crystal has an inversion, which with time reversal keeps every level twofold, so no band's spins are split.", "Coordinates of k are in the reciprocal axes of the conventional cell."], "caution": "The crystal's structure or ground state is in some doubt; see the notes after the results.", "structure": {"cell": {"a": 5.717, "c": 13.618}, "sites": [["Cs", "2a", 0, 0, 0], ["Ba", "4d", 0, 0.5, 0.25], ["Ni", "4e", 0, 0, 0.377], ["H", "2b", 0, 0, 0.5], ["H", "4e", 0, 0, 0.2506], ["H", "16m", 0.1875, 0.1875, 0.3826]], "relaxed_in": "r²SCAN", "starting_structure": "a calculated one, made by putting other elements into a structure from the Materials Project or the Crystallography Open Database and relaxing it with the learned potential PET-OMat"}, "values": {"r²SCAN_gap_without_the_coupling_eV": 0.49, "r²SCAN_gap_with_the_coupling_eV": 0.49, "valence_top_at": "near k = (0.17, 0.17, 1)", "conduction_bottom_at": "zone-boundary point k = (0.5, 0.5, 0)", "valence_spin_splitting_meV": 0, "valence_spin_splitting_coefficient_α_eV_Å": 0, "conduction_spin_splitting_meV": 0, "conduction_spin_splitting_coefficient_α_eV_Å": 0}, "ground_state": {"method": "r²SCAN", "program": "dft", "energy_above_hull_meV_per_atom": 22, "magnetic_order": "none"}, "notes_on_the_results": {"notes": ["Without the coupling, neither edge is a threefold level that lies clear of the other bands, so no split-off energy is given.", "The remaining notes are on the crystal's structure and ground state.", "In r²SCAN, a gap as narrow as this crystal's is often half the real one, or less."]}, "run_times": {"this_property": ["r²SCAN+SOC single point with band energies (16 atoms, 75 k-points, with a search for the band edges over many further k-points): 11 s on 16 vCPUs (AMD EPYC)."]}}